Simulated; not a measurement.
{"title": "Co-reactant's ligand exchange, on AlN(10-10), with one NH₂ on each top Al and one H on each top N: first AlMe₂(OiPr) monomer binds at N–H and loses Me as CH₄; and in this step NH₃ replaces the grafted group's Me with NH₂, releasing CH₄", "sort": "co-reactant's ligand exchange", "process": "Steps of this sort occur in a co-reactant's half-cycle of atomic layer deposition. These molecules and this surface are one of many combinations that were calculated for comparison, and need not be a working process.", "equation": "N–AlMe(OiPr)* + NH₃ → N–Al(NH₂)(OiPr)* + CH₄", "notation": "A star marks what is bound to the surface. The atoms before a grafted atom count the surface's hydrogens that its ligands have taken, and it may be bonded to more. Me is methyl and OiPr is isopropoxo.", "surface": "AlN(10-10), with one NH₂ on each top Al and one H on each top N, carrying the product of N–H* + AlMe₂(OiPr) → N–AlMe(OiPr)* + CH₄. Its Al atom is bonded to one N and one NH₂ of the face's own", "molecules": ["AlMe₂(OiPr), isopropoxodimethylaluminium (DMAI)", "NH₃, ammonia", "CH₄, methane"], "series": [{"series": "on several surfaces: first AlMe₂(OiPr) monomer binds at X–H and loses Me as CH₄; and in this step NH₃ replaces the grafted group's Me with NH₂, releasing CH₄", "what_changes": "the surface", "here": "AlN(10-10), with one NH₂ on each top Al and one H on each top N"}, {"series": "on AlN(10-10), with one NH₂ on each top Al and one H on each top N: first a precursor of Al binds at N–H and loses Me as CH₄; and in this step NH₃ replaces the grafted group's Me with NH₂, releasing CH₄", "what_changes": "the rest of the precursor", "here": "AlMe₂(OiPr) monomer"}, {"series": "on AlN(10-10), with one NH₂ on each top Al and one H on each top N: first AlMe₂(OiPr) monomer binds at N–H and loses Me as CH₄; and in this step HY replaces the grafted group's Me with Y, releasing CH₄", "what_changes": "the molecule HY", "here": "NH₃"}, {"series": "on AlN(10-10), with one NH₂ on each top Al and one H on each top N: first AlMe₂(OiPr) monomer binds at N–H and loses Me as CH₄; and in this step NH₃ replaces the grafted group's Me with NH₂, releasing CH₄, with or without a helper, whose own adsorption counts in energies from the gas", "what_changes": "the helping molecule", "here": "none"}], "method": {"slab": "The slab was cut from the bulk crystal, with 4 bilayers and the same ending on its back. That and the lowest 2 bilayers are held. The best arrangements from annealing with the learned potential PET-MAD-S were at most 0.01 eV lower in DFT. The cell has r²SCAN+rVV10's own lattice constants. For this record DFT relaxed all but the 72 held atoms of the slab's 159 (Al₄₉C₄H₄₅N₆₀O), in a periodic cell of 10.56 by 9.95 Å at 118° (0.93 nm²) that is 32.5 Å high.", "dft": "Plane-wave PAW DFT in our DFT code, with a cutoff of 540 eV (around which the plane waves fade out), the Γ point alone, Gaussian smearing of 0.01 eV and a dipole correction. Each gas is one molecule in a box, at the same cutoff. Structures were converged on r²SCAN+rVV10's own forces, to 0.03 eV/Å unless a doubt says otherwise, by our optimiser, in which a learned potential only chooses the next point. Each energy is then a single point with a search for lower electronic states, magnetic ones included. The values in HSE06-D3(BJ), rev-vdW-DF2, RPBE and ωB97M-V are such single points on r²SCAN+rVV10's structures, and not those methods' own minima or saddles. RPBE has no dispersion term, so can put a state that dispersion binds, as it does a large adsorbed molecule, far too high.", "search": "Paths were searched with the potential PET-MAD (PET-MAD-S 1.6, learned from r²SCAN without spin), with D3(BJ) added. From 4 choices of reacting atoms it relaxed 246 poses with the bonds half made, tried to climb from 37 of them to saddles, and drove the bonds from 20 other starts, and found 14 paths, repeats included. The choices were of these sorts: at the grafted Al, with the molecule's hydrogen going straight to the Me; at the grafted Al, with the molecule's proton passed on by an NH₂ bonded to one Al; at the grafted Al, with the molecule's proton passed on by an NH₂ bonded to two Al. A second learned potential made 151 further searches for saddles and relaxed 200 poses of the adsorbed gas. The path that is given began as the second potential's proposal. 6 of the lowest paths were then tried in DFT. The record gives one that runs downhill from the gas if there is one, and otherwise the lowest, preferring those without side reactions. Each saddle has a negative curvature in DFT, and was followed down on both sides. A lower path, or another reaction altogether, may exist. Any barrier between the gas and the path's start wasn't searched for in DFT.", "zero_point_terms": "They are harmonic, from the vibrations of 15 atoms at and around the reacting bonds, with all the others held. Each is for r²SCAN+rVV10's own states, and needn't suit a method whose value is between others.", "warnings": "The optimiser's points go through the program's interface for dynamics, which can warn of a trajectory's energy whenever the search jumps to an unrelated structure. A real change of electronic state at a given structure shows against its single point, and is then listed as a doubt."}, "known_errors": ["This sort of step missed our check against measurements. Against 4 measured apparent activation energies, of silanes with silica's OH and of water with Al–CH₃, with zero-point terms added, r²SCAN+rVV10 was off by 0.27 eV on average (31% of their mean size), and too low in 2. On the same structures the error was 0.26 eV (30%) in HSE06-D3(BJ), 0.28 eV (33%) in rev-vdW-DF2, 0.48 eV (56%) in RPBE. Of 5 differences over 0.3 eV between those cases, r²SCAN+rVV10 had the right sign in 3, and was off by 0.45 eV (55%) on average. One reference was measured in supercritical CO₂, and one is our slope through two measured rates. No barrier of a metal precursor, or on a nitride, was checked. As a rough test of energies, one molecule's ligand exchanges in r²SCAN+rVV10 released this share of a whole cycle's measured heat, which includes the film's condensation: 72% for Al₂O₃.", "In 97 random steps of this kind, searched with one potential, a second search with twice the tries found a path more than 0.1 eV lower, or one with no barrier, in 16, where barriers averaged 0.9 eV. Three slower ones hadn't ended, and neither search can find a mechanism that wasn't among its routes.", "On our structures, mostly of non-metals, VASP's single points repeated 133 of r²SCAN+rVV10's barriers to 0.008 eV on average (1% of their mean size), and 159 reaction energies to 0.012 eV (1%). A finer k-mesh moved such values by under 0.01 eV on average (under 1%), and by 0.17 eV at most.", "Energies are electronic ones, extrapolated to no smearing, with no zero-point, thermal or entropy terms and no spin–orbit coupling. They hold for this slab and coverage, and the slab's size wasn't varied for this case."], "doubts": ["Some of these results are doubtful; see the notes after them."], "reacting_bonds": {"site_and_mechanism": "at the grafted Al, with the molecule's proton passed on by an NH₂ bonded to two Al", "bonds_to_form": ["Al144–N160", "H161–N106", "H107–C145"], "bonds_to_break": ["N160–H161", "N106–H107", "Al144–C145"]}, "outcome": "Three saddles were found on the path.", "values": [{"quantity": "barrier"}, {"quantity": "saddle's energy from the gas"}, {"quantity": "reverse barrier"}, {"quantity": "adsorption energy", "definition": "The energy of the path's start less that of the reactants apart. It's negative where the gas binds, before it reacts. Only places near the reacting sites were searched.", "eV": {"r²SCAN+rVV10": -0.42, "HSE06-D3(BJ)": -0.42, "rev-vdW-DF2": -0.38, "RPBE": -0.02, "ωB97M-V": -0.4}, "agreement": "The slab's 4 methods with dispersion agree on the sign, and span 0.04 eV, or 10% of r²SCAN+rVV10's value.", "zero_point_term_to_add_eV": {"r²SCAN+rVV10": 0.08}}, {"quantity": "reaction energy", "definition": "The energy of the products apart less that of the reactants apart. It's negative where the step releases energy. The surface after was relaxed from this path's end, and may not be in its lowest form.", "eV": {"r²SCAN+rVV10": -0.34, "HSE06-D3(BJ)": -0.26, "rev-vdW-DF2": -0.39, "RPBE": -0.82, "ωB97M-V": -0.25}, "agreement": "The slab's 4 methods with dispersion agree on the sign, and span 0.14 eV, or 41% of r²SCAN+rVV10's value. RPBE, without dispersion, has the same sign as r²SCAN+rVV10.", "zero_point_term_to_add_eV": {"r²SCAN+rVV10": 0.0}}, {"quantity": "reaction energy to the lowest product found", "definition": "The same equation's energy, to the lowest product of a separate search over sites and conformers, which a learned potential proposed and DFT relaxed. No path to that product was calculated. This case's series take this value. Its route or site, before it relaxed: at the grafted Al, with the molecule's proton passed on by an NH₂ bonded to two Al. In it N106 is bonded to H108, H161, Al88 and Al144; Al144 is bonded to O152, N160, N93 and N106; N160 is bonded to H163, H162 and Al144; H161 is bonded to N106.", "eV": {"r²SCAN+rVV10": -1.11, "HSE06-D3(BJ)": -1.05, "rev-vdW-DF2": -1.07, "RPBE": -1.05, "ωB97M-V": -1.06}, "agreement": "The slab's 4 methods with dispersion agree on the sign, and span 0.06 eV, or 5% of r²SCAN+rVV10's value. RPBE, without dispersion, has the same sign as r²SCAN+rVV10."}, {"quantity": "reaction energy before anything leaves", "definition": "The energy of the path's end less that of the reactants apart.", "eV": {"r²SCAN+rVV10": -0.58, "HSE06-D3(BJ)": -0.52, "rev-vdW-DF2": -0.59, "RPBE": -0.68, "ωB97M-V": -0.51}, "agreement": "The slab's 4 methods with dispersion agree on the sign, and span 0.08 eV, or 14% of r²SCAN+rVV10's value. RPBE, without dispersion, has the same sign as r²SCAN+rVV10.", "zero_point_term_to_add_eV": {"r²SCAN+rVV10": 0.05}}, {"quantity": "desorption energy of what leaves", "definition": "The energy of the products apart less that of the path's end. It includes the surface's relaxation afterwards, and no barrier to it was searched for.", "eV": {"r²SCAN+rVV10": 0.24, "HSE06-D3(BJ)": 0.25, "rev-vdW-DF2": 0.2, "RPBE": -0.14, "ωB97M-V": 0.26}, "agreement": "The slab's 4 methods with dispersion agree on the sign, and span 0.06 eV, or 25% of r²SCAN+rVV10's value. RPBE, without dispersion, has the opposite sign to r²SCAN+rVV10.", "zero_point_term_to_add_eV": {"r²SCAN+rVV10": -0.04}}], "notes": ["Where two minima follow each other on the path, the saddle between them wasn't located. They can differ in conformation or in bonding."], "states": {"about": "All of these are r²SCAN+rVV10's, unless a key names another method. An atom's number is its place in the cell, and a bonded neighbour is any atom within about 1.3 times the sum of the covalent radii, which at a saddle can be a mere contact. Energies count from the surface before the step, with any arriving gas far away. An imaginary wavenumber is from DFT's curvature along a direction that the optimiser's model gave, so its size is a lower limit. Stiff vibrations are the harmonic ones above 1300 cm⁻¹, of the atoms around the reacting bonds alone. A slab's gap and edges are those of the whole thin slab at its k-points, surface states and underside included, so they aren't the material's own. Where a molecule has no bound empty level, its LUMO is a state of its box. The dipole is the whole cell's, and is positive where its positive end is on top.", "in_order": [{"state": "the surface before the step", "is": "a minimum", "lengths_Å": {"H107–C145": 3.02, "N106–H107": 1.02, "Al144–C145": 1.99}, "stiff_vibrations_per_cm": [1463, 1474, 1493, 2988, 3042, 3068, 3321, 3403], "bonded_neighbours_Å": {"N106": "H107 1.02, H108 1.02, Al88 1.88, Al144 1.94", "H107": "N106 1.02", "Al144": "O152 1.77, N93 1.92, N106 1.94, C145 1.99", "C145": "H146 1.09, H147 1.10, H148 1.10, Al144 1.99"}, "bader_charges_e": {"N106": -1.71, "H107": 0.42, "Al144": 2.49, "C145": -0.71}, "gap_eV": {"r²SCAN+rVV10": 4.18, "HSE06-D3(BJ)": 4.95}, "band_edges_from_the_vacuum_eV": {"r²SCAN+rVV10": {"highest_filled": -5.23, "lowest_empty": -1.05}, "HSE06-D3(BJ)": {"highest_filled": -5.88, "lowest_empty": -0.93}}, "dipole_e_Å": 0.02}, {"state": "the arriving gas", "is": "a molecule of NH₃", "lengths_Å": {"N160–H161": 1.01}, "stiff_vibrations_per_cm": [1670, 1671, 3475, 3592, 3594], "bonded_neighbours_Å": {"N160": "H163 1.01, H161 1.01, H162 1.01", "H161": "N160 1.01"}, "bader_charges_e": {"N160": -1.05, "H161": 0.35}, "homo_lumo_gap_eV": {"r²SCAN+rVV10": 6.23, "HSE06-D3(BJ)": 6.76}}, {"state": "the path's start", "is": "a minimum", "energy_eV": -0.42, "lengths_Å": {"Al144–N160": 5.01, "H161–N106": 3.44, "H107–C145": 2.96, "N160–H161": 1.01, "N106–H107": 1.03, "Al144–C145": 1.99}, "bonded_neighbours_Å": {"N106": "H108 1.02, H107 1.03, Al88 1.88, Al144 1.94", "H107": "N106 1.03", "Al144": "O152 1.77, N93 1.92, N106 1.94, C145 1.99", "C145": "H146 1.09, H147 1.10, H148 1.10, Al144 1.99", "N160": "H162 1.01, H161 1.01, H163 1.02", "H161": "N160 1.01"}, "bader_charges_e": {"N106": -1.71, "H107": 0.42, "Al144": 2.49, "C145": -0.71, "N160": -1.11, "H161": 0.36, "sum over the atoms from the gas": 0.0}, "gap_eV": {"r²SCAN+rVV10": 4.09, "HSE06-D3(BJ)": 4.86}, "dipole_e_Å": 0.08}, {"state": "saddle 1", "is": "a saddle", "energy_eV": 1.73, "lengths_Å": {"Al144–N160": 4.97, "H161–N106": 3.52, "H107–C145": 1.39, "N160–H161": 1.01, "N106–H107": 1.44, "Al144–C145": 2.16}, "angles_deg": {"H161–N160–Al144": 93, "C145–Al144–N160": 95, "N160–H161–N106": 85, "H107–N106–H161": 113, "N106–H107–C145": 156, "Al144–C145–H107": 54}, "imaginary_wavenumber_per_cm": 1390, "bonded_neighbours_Å": {"N106": "H108 1.02, Al88 1.84, Al144 1.86", "H107": "C145 1.39, Al144 1.74", "Al144": "O152 1.73, H107 1.74, N106 1.86, N93 1.87, C145 2.16", "C145": "H147 1.09, H146 1.09, H148 1.10, H107 1.39, Al144 2.16", "N160": "H162 1.01, H161 1.01, H163 1.02", "H161": "N160 1.01"}, "bader_charges_e": {"N106": -1.86, "H107": 0.31, "Al144": 2.52, "C145": -0.59, "N160": -1.12, "H161": 0.36}, "gap_eV": {"r²SCAN+rVV10": 3.94, "HSE06-D3(BJ)": 4.67}, "dipole_e_Å": 0.13}, {"state": "intermediate 1", "is": "a minimum", "energy_eV": 0.8, "lengths_Å": {"Al144–N160": 4.79, "H161–N106": 3.43, "H107–C145": 1.09, "N160–H161": 1.02, "N106–H107": 3.02, "Al144–C145": 3.53}}, {"state": "intermediate 2", "is": "a minimum", "energy_eV": 0.34, "lengths_Å": {"Al144–N160": 4.28, "H161–N106": 3.24, "H107–C145": 1.09, "N160–H161": 1.02, "N106–H107": 4.47, "Al144–C145": 5.83}, "other_bonds_since_the_reactants": "N112–Al144 formed"}, {"state": "saddle 2", "is": "a saddle", "energy_eV": 1.03, "lengths_Å": {"Al144–N160": 2.73, "H161–N106": 3.12, "H107–C145": 1.09, "N160–H161": 1.01, "N106–H107": 4.9, "Al144–C145": 5.14}, "angles_deg": {"H161–N160–Al144": 98, "C145–Al144–N160": 41, "N160–H161–N106": 80, "H107–N106–H161": 82, "N106–H107–C145": 171, "Al144–C145–H107": 126}, "imaginary_wavenumber_per_cm": 189, "bonded_neighbours_Å": {"N106": "H108 1.01, Al144 1.77, Al88 1.82", "H107": "C145 1.09", "Al144": "O152 1.71, N106 1.77, N112 1.96", "C145": "H147 1.09, H148 1.09, H107 1.09, H146 1.09", "N160": "H162 1.01, H161 1.01, H163 1.02", "H161": "N160 1.01"}, "bader_charges_e": {"N106": -1.96, "H107": 0.04, "Al144": 2.5, "C145": -0.02, "N160": -1.1, "H161": 0.37}, "gap_eV": {"r²SCAN+rVV10": 3.54, "HSE06-D3(BJ)": 4.1}, "dipole_e_Å": 0.52, "other_bonds_since_the_reactants": "N112–Al144 formed, and N93–Al144 parted"}, {"state": "intermediate 3", "is": "a minimum", "energy_eV": 0.41, "lengths_Å": {"Al144–N160": 2.04, "H161–N106": 3.17, "H107–C145": 1.09, "N160–H161": 1.02, "N106–H107": 4.77, "Al144–C145": 4.56}, "other_bonds_since_the_reactants": "N112–Al144 formed, and N93–Al144 parted"}, {"state": "intermediate 4", "is": "a minimum", "energy_eV": 0.07, "lengths_Å": {"Al144–N160": 1.98, "H161–N106": 3.14, "H107–C145": 1.09, "N160–H161": 1.03, "N106–H107": 4.96, "Al144–C145": 4.07}, "other_bonds_since_the_reactants": "N112–Al144 formed, and N93–Al144 parted"}, {"state": "saddle 3", "is": "a saddle", "energy_eV": 0.9, "lengths_Å": {"Al144–N160": 1.91, "H161–N106": 1.39, "H107–C145": 1.09, "N160–H161": 1.29, "N106–H107": 5.55, "Al144–C145": 4.2}, "angles_deg": {"H161–N160–Al144": 69, "C145–Al144–N160": 74, "N160–H161–N106": 135, "H107–N106–H161": 64, "N106–H107–C145": 97, "Al144–C145–H107": 61}, "imaginary_wavenumber_per_cm": 1362, "bonded_neighbours_Å": {"N106": "H108 1.02, Al144 1.85, Al88 1.87", "H107": "C145 1.09", "Al144": "O152 1.71, N106 1.85, N112 1.90, N160 1.91, H161 1.90", "C145": "H147 1.09, H107 1.09, H148 1.09, H146 1.09", "N160": "H162 1.01, H163 1.02, H161 1.29, Al144 1.91", "H161": "N160 1.29, Al144 1.90"}, "bader_charges_e": {"N106": -1.88, "H107": -0.01, "Al144": 2.53, "C145": -0.02, "N160": -1.42, "H161": 0.48}, "gap_eV": {"r²SCAN+rVV10": 3.6, "HSE06-D3(BJ)": 4.29}, "dipole_e_Å": 0.25, "other_bonds_since_the_reactants": "N112–Al144 formed, and N93–Al144 parted"}, {"state": "the path's end", "is": "a minimum", "energy_eV": -0.58, "lengths_Å": {"Al144–N160": 1.81, "H161–N106": 1.03, "H107–C145": 1.09, "N160–H161": 3.18, "N106–H107": 5.48, "Al144–C145": 4.29}, "bonded_neighbours_Å": {"N106": "H161 1.03, H108 1.04, Al144 1.89, Al88 1.90", "H107": "C145 1.09", "Al144": "O152 1.72, N160 1.81, N106 1.89, N112 1.95", "C145": "H147 1.09, H146 1.09, H107 1.09, H148 1.09", "N160": "H163 1.01, H162 1.01, Al144 1.81", "H161": "N106 1.03"}, "bader_charges_e": {"N106": -1.74, "H107": 0.01, "Al144": 2.54, "C145": -0.03, "N160": -1.53, "H161": 0.43}, "gap_eV": {"r²SCAN+rVV10": 3.88, "HSE06-D3(BJ)": 4.69}, "dipole_e_Å": 0.0, "other_bonds_since_the_reactants": "N112–Al144 formed, and N93–Al144 parted"}, {"state": "the surface after the step", "is": "a minimum", "lengths_Å": {"Al144–N160": 1.81, "H161–N106": 1.03, "N160–H161": 3.23}, "stiff_vibrations_per_cm": [1585, 1602, 3184, 3226, 3489, 3582], "bonded_neighbours_Å": {"N106": "H161 1.03, H108 1.03, Al144 1.89, Al88 1.90", "Al144": "O152 1.72, N160 1.81, N106 1.89, N112 1.95", "N160": "H163 1.01, H162 1.01, Al144 1.81", "H161": "N106 1.03"}, "bader_charges_e": {"N106": -1.74, "Al144": 2.54, "N160": -1.55, "H161": 0.43}, "gap_eV": {"r²SCAN+rVV10": 3.75, "HSE06-D3(BJ)": 4.57}, "band_edges_from_the_vacuum_eV": {"r²SCAN+rVV10": {"highest_filled": -5.3, "lowest_empty": -1.55}, "HSE06-D3(BJ)": {"highest_filled": -5.94, "lowest_empty": -1.37}}, "dipole_e_Å": -0.06, "other_bonds_since_the_reactants": "N112–Al144 formed, and N93–Al144 parted"}, {"state": "the leaving gas", "is": "a molecule of CH₄", "lengths_Å": {"H107–C145": 1.09}, "bonded_neighbours_Å": {"H107": "C145 1.09", "C145": "H146 1.09, H147 1.09, H107 1.09, H148 1.09"}, "bader_charges_e": {"H107": -0.01, "C145": 0.02}, "homo_lumo_gap_eV": {"r²SCAN+rVV10": 9.74, "HSE06-D3(BJ)": 10.18}}]}, "structures": {"about": "Positions in Å of the reacting groups and the atoms that hold them, with the vacuum along +z. The slab is periodic in its plane, so two bonded atoms may be printed a cell apart. The minima and saddles are r²SCAN+rVV10's.", "the path's start": "Al88 2.95 4.39 17.48; N93 4.39 1.69 17.58; N106 3.20 3.84 19.27; H107 8.12 12.44 19.63; H108 3.61 4.59 19.83; N112 5.84 5.58 19.31; Al144 4.20 2.19 19.42; C145 9.03 9.81 20.66; H146 8.47 8.97 20.24; H147 8.32 10.41 21.24; H148 9.69 9.37 21.41; O152 5.77 2.65 20.10; N160 3.44 6.88 21.01; H161 2.43 6.75 20.96; H162 3.68 6.96 22.00; H163 3.61 7.79 20.59", "saddle 1": "Al88 2.94 4.36 17.56; N93 4.41 1.69 17.55; N106 3.20 3.76 19.28; H107 8.67 11.36 20.02; H108 3.42 4.50 19.95; N112 5.89 5.62 19.32; Al144 4.37 2.32 19.31; C145 8.84 10.13 20.65; H146 8.53 9.20 20.16; H147 8.03 10.43 21.33; H148 9.68 9.89 21.31; O152 5.84 2.58 20.18; N160 3.44 6.92 20.94; H161 2.44 6.76 20.96; H162 3.74 7.03 21.90; H163 3.57 7.82 20.47", "saddle 2": "Al88 2.90 4.36 17.51; N93 4.42 1.75 17.57; N106 3.10 4.00 19.29; H107 6.54 8.89 21.01; H108 2.73 4.73 19.89; N112 5.87 5.05 19.23; Al144 4.76 3.49 19.66; C145 5.95 8.13 21.52; H146 5.06 7.94 20.92; H147 5.65 8.50 22.50; H148 6.53 7.22 21.65; O152 5.63 2.50 20.74; N160 4.41 4.97 21.93; H161 3.65 4.42 22.33; H162 5.23 4.78 22.49; H163 4.17 5.95 22.06", "saddle 3": "Al88 2.98 4.33 17.54; N93 4.38 1.66 17.43; N106 3.35 3.91 19.31; H107 6.65 7.50 21.97; H108 3.45 2.89 19.32; N112 5.89 5.73 19.36; Al144 4.64 4.71 20.37; C145 6.10 8.41 21.73; H146 6.54 8.93 20.88; H147 6.11 9.07 22.59; H148 5.06 8.15 21.49; O152 5.44 3.84 21.60; N160 3.13 5.68 21.04; H161 2.75 4.70 20.28; H162 2.88 5.64 22.02; H163 2.78 6.55 20.65", "the path's end": "Al88 2.96 4.33 17.46; N93 4.38 1.68 17.43; N106 3.32 3.80 19.25; H107 6.32 7.51 21.95; H108 3.80 2.90 19.06; N112 5.78 5.58 19.35; Al144 4.27 4.95 20.41; C145 6.41 8.50 21.50; H146 7.45 8.68 21.22; H147 6.10 9.24 22.23; H148 5.76 8.58 20.63; O152 4.99 4.08 21.71; N160 3.22 6.40 20.70; H161 2.39 3.52 19.61; H162 3.61 7.33 20.78; H163 2.46 6.34 21.37"}, "notes_on_the_results": {"doubts": ["Another proposed path, which might be lower, came to nothing in DFT. The path has a hump, at which no saddle was found."]}, "run_times": ["search for the lowest product with the learned potential PET-MAD and D3(BJ), 2 runs (163 to 164 atoms): 612 to 858 s each on 16 vCPUs (AMD EPYC, Intel Xeon).", "first guesses at the step's saddles with the learned potential PET-MAD and D3(BJ), 2 runs (163 to 164 atoms): 653 to 749 s each on 16 vCPUs (AMD EPYC).", "relaxations with a learned potential, and not DFT, 3 runs (158 to 163 atoms): 49 to 62 s each on one shared H100.", "checks of the proposed structures with the learned potential PET-MAD and D3(BJ), 3 runs (163 to 164 atoms): 36 to 667 s each on 8 vCPUs (AMD EPYC).", "r²SCAN+rVV10 relaxation in our DFT code, with the learned potential PET-MAD choosing the steps, 15 runs (144 to 163 atoms): 33 to 102 s each on 16 vCPUs (AMD EPYC, Intel Xeon).", "r²SCAN+rVV10 single point in our DFT code, with a search for lower electronic states, 24 runs (144 to 163 atoms): 36 to 78 s each on 16 vCPUs (AMD EPYC).", "r²SCAN+rVV10 relaxation of a molecule in our DFT code, with the learned potential PET-MAD choosing the steps, 4 runs (4 to 20 atoms): 14 to 46 s each on 8 vCPUs (AMD EPYC).", "r²SCAN+rVV10 single point of a molecule in our DFT code, with a search for lower electronic states, 4 runs (4 to 20 atoms): 18 to 35 s each on 8 vCPUs (AMD EPYC).", "search for the step's paths with the learned potential PET-MAD and D3(BJ) (163 atoms): 23,965 s on 16 vCPUs (AMD EPYC).", "searches for saddles and their ends with a learned potential, and not DFT, 3 runs (163 atoms): 35 to 801 s each on one shared H100.", "turning groups about their bonds, with no energies: 3 s on 4 vCPUs (AMD EPYC).", "r²SCAN+rVV10 search for saddles and their ends in our DFT code, with the learned potential PET-MAD choosing the steps (163 atoms): 8,030 s on 16 vCPUs (AMD EPYC).", "rev-vdW-DF2 single point in our DFT code, with a search for lower electronic states, 2 runs (158 to 159 atoms): 54 to 61 s each on 16 vCPUs (AMD EPYC).", "RPBE single point in our DFT code, with a search for lower electronic states, 2 runs (158 to 159 atoms): 25 to 28 s each on 16 vCPUs (AMD EPYC).", "HSE06-D3(BJ) single point in our DFT code, with a search for lower electronic states, 2 runs (158 to 159 atoms): 13 to 17 s each on one H200.", "ωB97M-V single point in our DFT code, with a search for lower electronic states, 2 runs (158 to 159 atoms): 30 to 32 s each on one H200.", "rev-vdW-DF2 single point of a molecule in our DFT code, with a search for lower electronic states, 2 runs (4 to 5 atoms): 10 to 15 s each on 8 vCPUs (AMD EPYC, Intel Xeon).", "RPBE single point of a molecule in our DFT code, with a search for lower electronic states, 2 runs (4 to 5 atoms): 6 to 8 s each on 8 vCPUs (AMD EPYC, Intel Xeon).", "HSE06-D3(BJ) single point of a molecule in our DFT code, with a search for lower electronic states, 2 runs (4 to 5 atoms): 11 to 15 s each on 8 vCPUs (AMD EPYC, Intel Xeon).", "ωB97M-V single point of a molecule in our DFT code, with a search for lower electronic states, 2 runs (4 to 5 atoms): 31 to 47 s each on 8 vCPUs (AMD EPYC, Intel Xeon).", "rev-vdW-DF2 single points on 6 structures in our DFT code, with a search for lower electronic states (163 atoms): 250 s on 16 vCPUs (AMD EPYC).", "RPBE single points on 6 structures in our DFT code, with a search for lower electronic states (163 atoms): 202 s on 16 vCPUs (AMD EPYC).", "HSE06-D3(BJ) single points on 6 structures in our DFT code, with a search for lower electronic states (163 atoms): 72 s on one H200.", "ωB97M-V single points on 6 structures in our DFT code, with a search for lower electronic states (163 atoms): 129 s on one H200.", "r²SCAN+rVV10 force constants by finite differences in our DFT code, 7 runs (158 to 163 atoms): 459 to 774 s each on 16 vCPUs (AMD EPYC).", "r²SCAN+rVV10 force constants by finite differences in our DFT code, 2 runs (4 to 5 atoms): 44 to 87 s each on 8 vCPUs (AMD EPYC, Intel Xeon)."]}